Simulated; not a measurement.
{"formula": "CoFe2(AsO4)2(OH)2·4H2O", "space_group": "P2_1/c", "property": "magnetic ground state among collinear orders", "method": {"name": "r²SCAN+U (U = 2.3 eV on Co and 2.5 eV on Fe)", "program": "dft", "known_error": "On oxides and halides with a U in our tests, it told rightly whether a magnet has a net moment or is an antiferromagnet in 158 of 184, missed measured ordered moments by 0.3 μB on average, and gave an order to 10 of 11 that really have none. Its competing phases and elements may have used any of our builds. Put on one zero, their energies agreed within 0.13 meV per atom in nine of ten, but about one magnetic run in fifty ended in another state."}, "notes": ["The moments are spins alone, and a site's is that within a sphere whose radius is about 0.4 of its atom's shortest bond.", "A label such as O4 counts that element's sites, in the structure's order.", "In our tests on oxides, the gap in r²SCAN with a U missed measured ones by 0.5 eV on average, and was about as often too wide as too narrow."], "caution": "Some of these results are doubtful; see the notes after them.", "structure": {"cell": {"a": 10.297, "b": 9.607, "c": 5.582, "beta": 94.07}, "sites": [["Co", "2a", 0, 0, 0], ["Fe", "4e", 0.453, 0.1365, 0.3379], ["H", "4e", 0.0206, 0.745, 0.8206], ["H", "4e", 0.1266, 0.5514, 0.9504], ["H", "4e", 0.128, 0.2151, 0.2105], ["H", "4e", 0.2171, 0.5775, 0.7423], ["H", "4e", 0.4164, 0.6601, 0.5156], ["As", "4e", 0.2946, 0.0693, 0.8261], ["O", "4e", 0.0457, 0.1952, 0.1179], ["O", "4e", 0.1275, 0.5894, 0.7861], ["O", "4e", 0.147, 0.0035, 0.7564], ["O", "4e", 0.2927, 0.2452, 0.8194], ["O", "4e", 0.3531, 0.0072, 0.0985], ["O", "4e", 0.3995, 0.014, 0.6184], ["O", "4e", 0.4628, 0.7301, 0.4265]], "relaxed_in": "r²SCAN+U (U = 2.3 eV on Co and 2.5 eV on Fe)", "starting_structure": "a calculated one from the Materials Project"}, "values": {"magnetic_order": "ferrimagnetic", "kind_of_order_is_decided_in_this_method": false, "net_moment_μB_per_formula_unit": 3.0, "magnetisation_T": 0.13, "site_moments_μB": {"Co": 2.62, "Fe": [4.01, -4.01], "O4": [0.1, -0.1], "O5": [0.07, -0.07]}, "list_of_orders": [{"order": "spins opposed in all of the Fe–Fe pairs at 3.28 Å, all at 3.55 Å, none of the Co–Fe pairs at 5.07 Å and all of the Co–Co pairs at 5.56 Å", "energy_meV_per_magnetic_atom": -44}, {"order": "the ground state's order (spins opposed in all of the Fe–Fe pairs at 3.28 Å, all at 3.55 Å, half of the Co–Fe pairs at 5.07 Å and none of the Co–Co pairs at 5.56 Å)", "energy_meV_per_magnetic_atom": -44}, {"order": "spins opposed in all of the Fe–Fe pairs at 3.28 Å, all at 3.55 Å, half of the Co–Fe pairs at 5.07 Å and all of the Co–Co pairs at 5.56 Å", "energy_meV_per_magnetic_atom": -43}, {"order": "Co opposed to Fe (spins opposed in none of the Fe–Fe pairs at 3.28 Å, none at 3.55 Å, all of the Co–Fe pairs at 5.07 Å and none of the Co–Co pairs at 5.56 Å)", "energy_meV_per_magnetic_atom": -2.8}, {"order": "parallel spins", "energy_meV_per_magnetic_atom": 0}]}, "ground_state": {"method": "r²SCAN+U", "program": "dft", "energy_above_hull_meV_per_atom": 0}, "notes_on_the_results": {"notes": ["By their coarse meshes of k-points, the list's energies can be several meV off.", "Learned potentials relaxed some other structures of this formula and put them higher, and DFT didn't calculate them, so one may still be lower.", "The magnetic order is undecided, since the lowest states are too close to rank with confidence. One of them has opposed spins and no net moment, and the values are for another. Spins are opposed in all of the Fe–Fe pairs at 3.29 Å and in all at 3.54 Å.", "No state is clearly lower than this one, of those found from 19 collinear starts. The list's distances and energies, per Co or Fe atom, are from rougher runs with fewer k-points, on the structure relaxed from parallel spins. With the two compared states relaxed and with the full k-points, this state lies 45 meV per Co or Fe atom below parallel spins. The list leaves out further states, from −43 up.", "The electrons with a U may settle in several states, and this is the lowest that a search found in this cell."]}}